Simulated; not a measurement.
{"formula": "Tm2Te3", "space_group": "Fddd", "property": "vacancy", "of": {"defect": "Te vacancy", "site": ["Te", "16e", 0.378, 0.125, 0.125], "charge": 0}, "method": {"name": "r²SCAN+rVV10 supercell, relaxed in a fixed cell", "program": "our DFT code", "known_error": "In 25 pure metals the vacancy's energy was 0.3 eV from the measured one on average and up to 1.1 eV off, and five vacancies other than O's in compounds with a gap were 0.2 to 1.1 eV too low; no alloy or metallic compound was checked, and of magnetic compounds only two oxides, whose O vacancies were 0.3 and 0.9 eV too high."}, "notes": ["It is in a supercell of 60 atoms that repeats every 12.1 Å.", "The 4f electrons of Tm are held in the core, so a vacancy's electrons or holes can't change their number here. If they do in the real crystal, the vacancy takes less energy.", "In the compound the chemical potential of Te is at most its element's, and wherever it is lower, the vacancy costs less by as much.", "This functional tends to spread electrons that may really be localised, with a distortion and a deep level, and no starting structure was made to localise a single one.", "Only the neutral defect was calculated, though in a crystal with a gap a charged one may cost less.", "An element's sites are numbered in the order in which the structure lists them.", "The values leave out spin–orbit coupling.", "The remaining notes are on the crystal's structure and ground state.", "Tm is calculated as trivalent, with its 4f electrons held in the core, so their moment and levels are left out. Its PAW file is pslibrary's, regenerated with an added f projector that was set by agreement with VASP.", "Tm's empty 4f level may really lie below the conduction band, and narrow the gap.", "Without spin–orbit coupling, a narrow gap in r²SCAN+rVV10 of a compound of Sb, Te, Hg or Tl can be too wide as well as too narrow.", "With spin–orbit coupling a gap in r²SCAN+rVV10 is usually too narrow, so it needn't be nearer the real one than the gap without.", "The ground state's values with spin–orbit coupling are our DFT code's without it, plus the changes that VASP finds in r²SCAN, since our DFT code can't add it with our PAW files that hold 4f electrons in the core."], "caution": "The crystal's structure or ground state is in some doubt; see the notes after the results.", "values": {"formation_energy_with_its_atom_put_in_its_element_eV": 3.98, "the_same_with_no_atom_moved_eV": 4.16, "element_as": "trigonal Te (space group P3_121)", "change_of_net_moment_without_4f_moments_muB": null}, "structure": {"origin_choice": 2, "cell": {"a": 8.553, "b": 12.073, "c": 25.591}, "sites": [["Tm", "16g", 0.125, 0.125, 0.0422], ["Tm", "16g", 0.125, 0.125, 0.3753], ["Te", "16e", 0.378, 0.125, 0.125], ["Te", "32h", 0.1245, 0.3756, 0.2082]], "relaxed_in": "r²SCAN+rVV10", "starting_structure": "a calculated one from the Materials Project"}, "ground_state": {"method": "r²SCAN+rVV10", "program": "our DFT code", "energy_above_hull_meV_per_atom": 0, "magnetic_order_without_4f_moments": "none"}, "notes_on_the_results": {"notes": ["Of the sites that DFT relaxed, the cheapest is Te1.", "Relaxing moves the nearest atoms: 4 Tm by 0.10 Å outwards.", "It has a moment of 1.04 μB. This cell's electrons don't divide between the spins in whole numbers, as a lone defect's would, so its moment is unsure. The crystal's gap in r²SCAN+rVV10 is 0.81 eV, and the vacancy leaves 1.0 electrons in it, about 0.5 eV above the valence band, and 1.0 electrons in the conduction band or near it. Electrons or holes crowd the band of so small a cell, and an estimate of that, 0.20 eV, has been taken off the energy. Even so, the vacancy's energy can lie 0.5 eV from a lone one's.", "A learned potential (PET-OMat) gave DFT its first guesses, and found no other low minimum by pushing the atoms around this vacancy. Also relaxed: Te2, 0.12 eV higher (its largest move is Te's 0.07 Å and its highest filled level lies about 1.0 eV above the valence band).", "The remaining notes are on the crystal's structure and ground state.", "Learned potentials relaxed some other structures of this formula and put them higher, and DFT didn't calculate them, so one may still be lower.", "The ground state's band edges weren't searched for again with spin–orbit coupling, so its gap with that may be too wide."]}, "run_times": {"this_property": ["The learned potential PET-OMat, relaxations of a supercell with a vacancy (59 atoms, 2 defect positions): 39 s on 16 vCPUs (AMD EPYC).", "Our DFT code, r²SCAN+rVV10 relaxation in a fixed cell, 5 runs (9 k-points): from 78 s (60 atoms, 4 steps) to 5.5 min (59 atoms, spin-polarised, 6 steps) on 16 vCPUs (AMD EPYC), summing to 16 min.", "Our DFT code, r²SCAN+rVV10 single point, 9 runs: from 13 s (20 atoms, 81 k-points) to 19 min (59 atoms, 3×3×3 k-mesh, spin-polarised) on 16 vCPUs (AMD EPYC), summing to 56 min.", "Our DFT code, r²SCAN+rVV10 single point (20 atoms, 3×3×3 k-mesh): 18 s on 4 vCPUs (AMD EPYC).", "Together these used 19 vCPU-hours.", "Its runs, timed or not, include those on the perfect crystal, but not any shared ones behind its element's energy."]}}